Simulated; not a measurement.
{"formula": "BaPb2Br6", "space_group": "P-31m", "property": "band gap", "method": {"name": "HSE06, without phonons or spin–orbit coupling, but for the values that name the coupling", "program": "dft", "known_error": "In our tests on 56 compounds of Tl, Pb or Bi, HSE06 without spin–orbit coupling missed the measured gap by 0.5 eV on average, and was usually too wide."}, "notes": ["The change that spin–orbit coupling makes to the gap is from HSE06 made self-consistent with it.", "If this is a halide perovskite, its gap with the coupling is far too narrow: in our tests by 0.5 eV with germanium, and in static cubic cells by 1.1 to 2.1 with tin and 1.5 with lead."], "structure": {"cell": {"a": 7.66, "c": 6.871}, "sites": [["Ba", "1a", 0, 0, 0], ["Pb", "2d", "1/3", "2/3", 0.5], ["Br", "6k", 0.3551, 0, 0.2483]], "relaxed_in": "r²SCAN+rVV10", "starting_structure": "a calculated one, made by putting other elements into a structure from the Materials Project or the Crystallography Open Database and relaxing it with the learned potential PET-OMat"}, "values": {"band_gap_eV": 4.07, "gap_type": "direct", "valence_top_at": "A", "conduction_bottom_at": "A", "least_direct_gap_eV": 4.07, "band_gap_with_spin_orbit_eV": 3.37, "least_direct_gap_with_spin_orbit_eV": 3.37}, "ground_state": {"method": "r²SCAN+rVV10", "program": "dft", "energy_above_hull_meV_per_atom": 76, "band_gap_eV": 3.62, "band_gap_with_spin_orbit_eV": 2.91, "magnetic_order": "none"}, "run_times": {"this_property": ["HSE06 single point with band energies, 2 runs (9 atoms): 8 s (12 k-points, bands at 1 k-point) and 28 s (3×3×3 k-mesh, bands at 4 k-points) on 16 vCPUs (Intel Xeon).", "HSE06+SOC single point with band energies (9 atoms, 12 k-points, bands at 1 k-point): 32 s on 16 vCPUs (Intel Xeon).", "Together these used 18 vCPU-minutes."]}}